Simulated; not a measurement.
{"formula": "Sc3Fe2Sn4", "space_group": "C2/m", "property": "plasma frequency and Fermi velocity", "method": {"name": "r²SCAN", "program": "The DFT code and BoltzTraP2 26.3.1", "known_error": "In our tests on 28 metals, its plasma frequencies missed the measured ones by 13% in the median and were mostly too high, most of all in the magnets Fe and FeSn, at 1.7 and 2.6 times the measured."}, "notes": ["BoltzTraP2 interpolated the bands from 1113 irreducible k-points. The sums over the Fermi surface are at 300 K, without spin–orbit coupling. The plasma frequency is Drude's, unscreened. All electrons are taken to have one mean free path λ, which isn't calculated. Correlations that make electrons heavier are left out.", "These are the figures of the magnetic order that is given, and can change much with that order.", "The remaining notes are on the crystal's structure and ground state.", "r²SCAN puts the magnetic metals Cr, Fe and Co too low in energy beside many of their compounds, so one that has been made can seem unstable, most of all where that element is among its competing phases.", "r²SCAN can give a metal moments that are too large, or that the real one lacks, and can choose the wrong order."], "caution": "The crystal's structure or ground state is in some doubt; see the notes after the results.", "values": {"plasma_frequency_eV": 2.18, "rms_fermi_velocity_1e5_m_per_s": 2.94, "resistivity_times_mean_free_path_1e-16_ohm_m2": 32.3, "lowest_plasma_frequency_eV": 1.49, "highest_plasma_frequency_eV": 2.68, "resistivity_times_mean_free_path_along_best_axis_1e-16_ohm_m2": 22.6, "resistivity_times_mean_free_path_along_worst_axis_1e-16_ohm_m2": 64.2}, "structure": {"cell": {"a": 11.69, "b": 4.138, "c": 8.246, "beta": 106.64}, "sites": [["Sc", "2a", 0, 0, 0], ["Sc", "4i", 0.3714, 0, 0.3134], ["Fe", "4i", 0.2872, 0, 0.5869], ["Sn", "4i", 0.069, 0, 0.3745], ["Sn", "4i", 0.3033, 0, 0.9164]], "relaxed_in": "r²SCAN", "starting_structure": "a guess, made by putting other elements into a structure that a learned potential had relaxed, and scaling its cell"}, "ground_state": {"method": "r²SCAN", "program": "dft", "energy_above_hull_meV_per_atom": 102, "magnetic_order": "antiferromagnetic"}, "notes_on_the_results": {"notes": ["The plasma frequency is 2.68 eV along b, 2.20 at 10° from c and 1.49 at 10° from the normal to the bc plane, with a root mean square of 2.18. On their own k-mesh, these sums have 0.45 states per eV and atom at the Fermi level.", "The resistivity times λ is 22.6 × 10⁻¹⁶ Ω m² along b, 30.1 at 11° from c and 64.2 at 11° from the normal to the bc plane, with a harmonic mean of 32.3.", "The remaining notes are on the crystal's structure and ground state.", "The crystal's relaxation moved far from the starting structure."]}, "run_times": {"this_property": ["r²SCAN single point with band energies, 8 runs (18 atoms, 240 k-points, spin-polarised): from 64 s (bands at 59 k-points) to 2.1 min (bands at 320 k-points) on 16 vCPUs (AMD EPYC), summing to 14 min.", "BoltzTraP2, band interpolation and Boltzmann transport, 4 runs (18 atoms, 18 bands): from 3 s (59 irreducible k-points) to 7 s (1,113 irreducible k-points) on 4 vCPUs (AMD EPYC), summing to 18 s.", "Together these used 3.7 vCPU-hours."]}}